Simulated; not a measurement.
{"formula": "Na5CoO4", "space_group": "Pbca", "property": "refractive index and optical absorption", "method": {"name": "r²SCAN+U by independent particles, moved to HSE06's gap, without excitons, local fields, phonons or spin–orbit coupling", "program": "dft", "known_error": "We have no test on magnets, and in our tests on 54 other crystals with direct gaps over 1.2 eV, it missed the refractive index measured below the gap by 3% on average."}, "notes": ["In a magnet one shift for all transitions is crude, and those within an ion's own shell, which colour many such crystals, are missing.", "The onsets share the error of HSE06's gap. In our tests on 44 magnetic insulators of 3d metals, HSE06 missed the measured gap, mostly an edge of absorption, by 0.7 eV on average, and was usually too wide.", "The remaining notes are on the crystal's structure and ground state.", "In our tests on oxides, the gap in r²SCAN with a U missed measured ones by 0.5 eV on average, and was about as often too wide as too narrow.", "r²SCAN+U can choose the wrong magnetic order, or give one to a crystal that really has none."], "caution": "Some of these results are doubtful; see the notes after them.", "structure": {"cell": {"a": 5.924, "b": 17.776, "c": 10.278}, "sites": [["Na", "8c", 0.0799, 0.1402, 0.1998], ["Na", "8c", 0.0765, 0.065, 0.9374], ["Na", "8c", 0.0833, 0.5017, 0.1603], ["Na", "8c", 0.1046, 0.6714, 0.8267], ["Na", "8c", 0.1034, 0.7478, 0.5785], ["Co", "8c", 0.1738, 0.1229, 0.4597], ["O", "8c", 0.1404, 0.6206, 0.0432], ["O", "8c", 0.1892, 0.5469, 0.3651], ["O", "8c", 0.2347, 0.7115, 0.3707], ["O", "8c", 0.2431, 0.6244, 0.6373]], "relaxed_in": "r²SCAN+U (U = 2.3 eV on Co)", "starting_structure": "a measured one from the Crystallography Open Database"}, "values": {"refractive_index_at_long_wavelengths": 1.71, "electronic_permittivity": 2.91, "refractive_index_at_589_nm": 1.76, "refractive_index_at_589_nm_by_polarisation": {"along a": 1.76, "along b": 1.76, "along c": 1.77}, "birefringence_at_long_wavelengths": 0.013, "birefringence_at_589_nm": 0.008, "abbe_number": 15, "onset_of_direct_absorption_at_1_per_μm_eV": 3.2, "onset_above_band_gap_eV": 0.11, "onset_of_direct_absorption_at_10_per_μm_eV": 3.72, "direct_absorption_at_589_nm_per_μm": 0, "efficiency_of_an_ideal_solar_cell_0.5_μm_thick_by_direct_absorption_percent": 1.7}, "ground_state": {"method": "r²SCAN+U", "program": "dft", "energy_above_hull_meV_per_atom": 1, "magnetic_order": "antiferromagnetic"}, "notes_on_the_results": {"notes": ["Every transition is moved up by 1.30 eV, which makes the least direct gap 3.10 eV, as in HSE06. That is also its band gap, to within 0.02 eV.", "The transition across r²SCAN+U's least direct gap, at Γ, is forbidden or nearly so: its Kane energy 2|p|²/m is under 0.01 eV. The first transition at that point whose mean Kane energy is 1 eV or more lies 1.22 eV higher.", "Some polarisation reaches 1 per μm at 3.13 eV, but from 3.30 to 3.51 eV none does, and only at 3.58 eV do they all. By axis, it is first reached at 3.23 eV along a, 3.13 eV along b and 3.58 eV along c. In between, the strongest absorption falls back to 0.00 per μm, at 3.41 eV.", "Up to 10 eV, the mean ε₂, smoothed by 0.1 eV, has 6 peaks, of which the lowest in energy and the most prominent are 1.9 at 4.2 eV, 1.9 at 5.3 eV, 2.5 at 6.2 eV and 3.7 at 7.3 eV.", "Sunlight (AM1.5G) offers 1.4 mA/cm² above the band gap of 3.09 eV, of which a film 500 nm thick on a mirror, with no reflection at its front, absorbs 0.7. With only the radiative loss of a perfect absorber with that gap, a film's efficiency would be 1.7%.", "A weaker band lies below the main absorption, and the onset at 1 per μm may be either's."]}, "run_times": {"this_property": ["HSE06 single point with band energies (80 atoms, 6 k-points, bands at 1 k-point, spin-polarised): 6.4 min on 32 vCPUs (Intel Xeon).", "r²SCAN+U single point with independent-particle optics (80 atoms, 40 k-points, 20-point k-mesh for the optics, 617 bands, k·p interpolation between the k-points, spin-polarised): 13 min on 16 vCPUs (Intel Xeon).", "r²SCAN+U single point with independent-particle optics (80 atoms, 40 k-points, 1 k-point for the optics, 151 empty bands, spin-polarised): 13 min on 16 vCPUs (Intel Xeon).", "Together these used 10 vCPU-hours."]}}